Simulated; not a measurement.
{"series": "Knocking Hf, kicked with any ligands of its own, off a rearranged form of bare monoclinic HfO₂(001), along the normal, after a modification (O replaced by 2 F)", "what_changes": "the coverage, and with it the site", "about": "These values are gathered from the members' own records, and the series may have further members that aren't given here. A pair of members is compared in the methods that have both. The methods disagree on it if two put it in opposite orders, each by more than any stated margin, and it's otherwise too close to tell if one is within that margin. Signs are counted likewise. A percentage is null where the mean size is within the margin. Agreement between methods doesn't show that they're right.", "quantities": [{"quantity": "the least kick that takes it off, in eV"}, {"quantity": "the frozen removal energy, in eV", "methods_and_checks": ["In VASP, on few k-points. The energy to take the kicked atoms far away with every atom frozen, theirs and the slab's, as single points on the r²SCAN structure. The slab and the free atoms are each neutral, and each the lowest that a few starting spins led to. The other methods start from r²SCAN's electronic states, and only rVV10 has long-range dispersion. Nothing relaxes, so it's more than a desorption energy. It can't be measured."], "members": [{"member": "none: Hf from atom 84, with 5 bonds to O", "note": "Its own record lists doubts.", "r²SCAN": 23.26, "r²SCAN+rVV10": 23.56, "PBEsol": 23.49, "RPBE": 21.19, "HSE06": 23.26}, {"member": "1 in the cell, or 0.9 per nm²: Hf from atom 85, with 6 bonds to F and O", "note": "Its own record lists doubts.", "r²SCAN": 24.8, "r²SCAN+rVV10": 25.12, "PBEsol": 25.07, "RPBE": 22.57, "HSE06": 24.74}, {"member": "3 in the cell, or 2.8 per nm²: Hf from atom 86, with 6 bonds to F and O", "note": "Its own record lists doubts.", "r²SCAN": 25.53, "r²SCAN+rVV10": 25.86, "PBEsol": 25.52, "RPBE": 23.1, "HSE06": 25.61}, {"member": "6 in the cell, or 5.7 per nm²: HfF from atom 86, with 6 bonds to F and O", "note": "Its own record lists doubts.", "r²SCAN": 20.83, "r²SCAN+rVV10": 21.21, "PBEsol": 20.3, "RPBE": 18.16, "HSE06": 21.08}, {"member": "9 in the cell, or 8.5 per nm²: HfF from atom 83, with 6 bonds to F and O", "note": "Its own record lists doubts.", "r²SCAN": 21.46, "r²SCAN+rVV10": 21.83, "PBEsol": 20.62, "RPBE": 18.54, "HSE06": 21.92}], "agreement": {"margin": 0.1, "all methods": {"on_each_member's_sign": {"agree": 5, "disagree": 0}, "on_each_pair's_order": {"agree": 10, "disagree": 0}}, "r²SCAN+rVV10 against r²SCAN": {"on_each_member's_sign": {"agree": 5, "disagree": 0}, "on_each_pair's_order": {"agree": 10, "disagree": 0}, "mean_difference": 0.34, "mean_absolute_difference_as_percent_of_the_mean_size": 1.5, "mean_absolute_difference_in_changes_between_members_as_percent_of_their_mean_size": 1.6}, "PBEsol against r²SCAN": {"on_each_member's_sign": {"agree": 5, "disagree": 0}, "on_each_pair's_order": {"agree": 10, "disagree": 0}, "mean_difference": -0.176, "mean_absolute_difference_as_percent_of_the_mean_size": 1.6, "mean_absolute_difference_in_changes_between_members_as_percent_of_their_mean_size": 23.4}, "RPBE against r²SCAN": {"on_each_member's_sign": {"agree": 5, "disagree": 0}, "on_each_pair's_order": {"agree": 10, "disagree": 0}, "mean_difference": -2.46, "mean_absolute_difference_as_percent_of_the_mean_size": 10.6, "mean_absolute_difference_in_changes_between_members_as_percent_of_their_mean_size": 16.8}, "HSE06 against r²SCAN": {"on_each_member's_sign": {"agree": 5, "disagree": 0}, "on_each_pair's_order": {"agree": 10, "disagree": 0}, "mean_difference": 0.146, "mean_absolute_difference_as_percent_of_the_mean_size": 0.7, "mean_absolute_difference_in_changes_between_members_as_percent_of_their_mean_size": 10.1}}}]}